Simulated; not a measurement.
{"series": "surface segregation, as the face changes (dopant: N; crystal: Si; cover: none)", "what_changes": "the face", "about": "These values are gathered from the members' own records, and the series may have further members that aren't given here. A pair of members is compared in the methods that have both. The methods disagree on it if two put it in opposite orders, each by more than any stated margin, and it's otherwise too close to tell if one is within that margin. Signs are counted likewise. A percentage is null where the mean size is within the margin. Agreement between methods doesn't show that they're right.", "quantities": [{"quantity": "the segregation energy from a deep layer to the lowest site in the outermost layer of the atoms that it replaces, with any cover left in place, in eV", "methods_and_checks": ["Plane-wave PAW DFT on slabs in the DFT code, with no zero-point terms. The structures were relaxed with r²SCAN+rVV10, and any other method is a single point on those. This sort of step missed our check against measurements. Against 6 measured segregation enthalpies on Si(001) and Ge(001), r²SCAN+rVV10 was off by 0.29 eV on average (53% of their mean size), and too low in 4. On the same structures the error was 0.30 eV (53%) in HSE06-D3(BJ), 0.26 eV (47%) in rev-vdW-DF2, 0.28 eV (51%) in RPBE. Of 9 differences over 0.3 eV between those cases, r²SCAN+rVV10 had the right sign in 8, and was off by 0.39 eV (72%) on average. The references are all one laboratory's, from growth that may not have reached equilibrium, and no compound was checked. RPBE has no dispersion term, so can put a state that dispersion binds, as it does a large adsorbed molecule, far too high. The methods' agreement is therefore also counted without it. "], "members": [{"member": "(001)-2×1", "note": "Its own record lists a doubt.", "r²SCAN+rVV10": -2.42, "HSE06-D3(BJ)": -2.29, "rev-vdW-DF2": -2.18, "RPBE": -2.17}, {"member": "(001)-2×1 in a cell of four dimers", "note": "Its own record lists a doubt.", "r²SCAN+rVV10": -2.38, "HSE06-D3(BJ)": -2.25, "rev-vdW-DF2": -2.14, "RPBE": -2.14}, {"member": "(111)-2×2 with adatoms", "note": "Its own record lists a doubt.", "r²SCAN+rVV10": -0.52, "HSE06-D3(BJ)": -0.64, "rev-vdW-DF2": -0.36, "RPBE": -0.35}], "agreement": {"margin": 0.03, "all methods but RPBE": {"on_each_member's_sign": {"agree": 3, "disagree": 0}, "on_each_pair's_order": {"agree": 3, "disagree": 0}}, "all methods": {"on_each_member's_sign": {"agree": 3, "disagree": 0}, "on_each_pair's_order": {"agree": 2, "disagree": 0, "too_close_to_tell": 1}}, "HSE06-D3(BJ) against r²SCAN+rVV10": {"on_each_member's_sign": {"agree": 3, "disagree": 0}, "on_each_pair's_order": {"agree": 3, "disagree": 0}, "mean_difference": 0.0467, "mean_absolute_difference_as_percent_of_the_mean_size": 7.1, "mean_absolute_difference_in_changes_between_members_as_percent_of_their_mean_size": 13.2}, "rev-vdW-DF2 against r²SCAN+rVV10": {"on_each_member's_sign": {"agree": 3, "disagree": 0}, "on_each_pair's_order": {"agree": 3, "disagree": 0}, "mean_difference": 0.213, "mean_absolute_difference_as_percent_of_the_mean_size": 12.0, "mean_absolute_difference_in_changes_between_members_as_percent_of_their_mean_size": 4.2}, "RPBE against r²SCAN+rVV10": {"on_each_member's_sign": {"agree": 3, "disagree": 0}, "on_each_pair's_order": {"agree": 2, "disagree": 0, "too_close_to_tell": 1}, "mean_difference": 0.22, "mean_absolute_difference_as_percent_of_the_mean_size": 12.4, "mean_absolute_difference_in_changes_between_members_as_percent_of_their_mean_size": 4.2}}}, {"quantity": "the segregation energy from a deep layer to the lowest site in the second outermost layer of the atoms that it replaces, with any cover left in place, in eV", "methods_and_checks": ["Plane-wave PAW DFT on slabs in the DFT code, with no zero-point terms. The structures were relaxed with r²SCAN+rVV10, and any other method is a single point on those. This sort of step missed our check against measurements. Against 6 measured segregation enthalpies on Si(001) and Ge(001), r²SCAN+rVV10 was off by 0.29 eV on average (53% of their mean size), and too low in 4. On the same structures the error was 0.30 eV (53%) in HSE06-D3(BJ), 0.26 eV (47%) in rev-vdW-DF2, 0.28 eV (51%) in RPBE. Of 9 differences over 0.3 eV between those cases, r²SCAN+rVV10 had the right sign in 8, and was off by 0.39 eV (72%) on average. The references are all one laboratory's, from growth that may not have reached equilibrium, and no compound was checked. RPBE has no dispersion term, so can put a state that dispersion binds, as it does a large adsorbed molecule, far too high. The methods' agreement is therefore also counted without it. "], "members": [{"member": "(001)-2×1", "note": "Its own record lists a doubt.", "r²SCAN+rVV10": -0.99, "HSE06-D3(BJ)": -0.88, "rev-vdW-DF2": -0.99, "RPBE": -0.99}, {"member": "(001)-2×1 in a cell of four dimers", "note": "Its own record lists a doubt. On a finer k-mesh, r²SCAN+rVV10 gives -1.16 eV.", "r²SCAN+rVV10": -1.2, "HSE06-D3(BJ)": -1.07, "rev-vdW-DF2": -1.19, "RPBE": -1.13}, {"member": "(111)-2×2 with adatoms", "note": "Its own record lists a doubt.", "r²SCAN+rVV10": -2.12, "HSE06-D3(BJ)": -2.05, "rev-vdW-DF2": -1.99, "RPBE": -2.17}], "agreement": {"margin": 0.03, "all methods but RPBE": {"on_each_member's_sign": {"agree": 3, "disagree": 0}, "on_each_pair's_order": {"agree": 3, "disagree": 0}}, "all methods": {"on_each_member's_sign": {"agree": 3, "disagree": 0}, "on_each_pair's_order": {"agree": 3, "disagree": 0}}, "HSE06-D3(BJ) against r²SCAN+rVV10": {"on_each_member's_sign": {"agree": 3, "disagree": 0}, "on_each_pair's_order": {"agree": 3, "disagree": 0}, "mean_difference": 0.103, "mean_absolute_difference_as_percent_of_the_mean_size": 7.2, "mean_absolute_difference_in_changes_between_members_as_percent_of_their_mean_size": 5.3}, "rev-vdW-DF2 against r²SCAN+rVV10": {"on_each_member's_sign": {"agree": 3, "disagree": 0}, "on_each_pair's_order": {"agree": 3, "disagree": 0}, "mean_difference": 0.0467, "mean_absolute_difference_as_percent_of_the_mean_size": 3.2, "mean_absolute_difference_in_changes_between_members_as_percent_of_their_mean_size": 11.5}, "RPBE against r²SCAN+rVV10": {"on_each_member's_sign": {"agree": 3, "disagree": 0}, "on_each_pair's_order": {"agree": 3, "disagree": 0}, "mean_difference": 0.00667, "mean_absolute_difference_as_percent_of_the_mean_size": 2.8, "mean_absolute_difference_in_changes_between_members_as_percent_of_their_mean_size": 10.6}}}]}